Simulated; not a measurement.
{"formula": "Cr2MnFeAl2", "space_group": "P4mm", "property": "relaxed structure and formation energy", "method": {"name": "r²SCAN", "program": "dft", "known_error": "On magnetic metals in our tests, it missed measured formation enthalpies by 0.08 eV per atom and volumes by 2% on average. Its competing phases and elements may have used any of our builds. Put on one zero, their energies agreed within 0.13 meV per atom in nine of ten, but about one magnetic run in fifty ended in another state."}, "notes": ["A learned potential took the relaxation's first steps, and DFT finished it. No distortion of lower symmetry was looked for, except any that an order of spins or orbitals brings, so the crystal may be unstable against one.", "The hull is built from a list of measured and predicted phases of these elements, in the same method. Most of those were relaxed by a learned potential and then loosely by DFT, which in a few left the potential's cell as it was.", "In our tests the cohesive energies of 22 transition metals missed by 0.4 eV per atom on average, and a compound carries its elements' errors in proportion.", "The states at the Fermi level are averaged over about 0.1 eV.", "A label such as Cr1 counts that element's sites, in the structure's order.", "Our list of phases has no other structure of this formula, so none was compared.", "r²SCAN puts the magnetic metals Cr, Fe and Co too low in energy beside many of their compounds, so one that has been made can seem unstable, most of all where that element is among its competing phases. In our tests, the formation energies of CoSb, Co₂P, Zr₂Co, HfCo₂, FeGe, FeSi and Cr₃Si lay about 0.1 to 0.2 eV per atom above measured ones, but those of Pt's alloys with Cr or Fe (CrPt₃, FePt, FePt₃ and Fe₃Pt) lay about as far below.", "r²SCAN can give a metal moments that are too large, or that the real one lacks, and can choose the wrong order.", "r²SCAN's large moments on Cr made several metals' volumes over 5% too large in our tests."], "caution": "Some of these results are doubtful; see the notes after them.", "values": {"formation_energy_eV_per_atom": -0.079, "energy_above_hull_meV_per_atom": 133, "cohesive_energy_eV_per_atom": 3.75, "band_gap_eV": 0.0, "states_at_fermi_level_per_eV_per_atom": 0.44, "unenhanced_sommerfeld_coefficient_mJ_per_K2_per_mol_of_atoms": 1.03, "density_g_per_cm3": 5.44, "volume_Å3_per_atom": 13.67, "magnetic_order": "antiferromagnetic", "kind_of_order_is_decided_in_this_method": true, "net_moment_μB_per_formula_unit": 0.0, "dimensions_of_bonding": 3, "is_polar": true, "nearest_neighbours_Å": {"Fe–Al": 2.52, "Cr–Fe": 2.53, "Cr–Al": 2.62, "Cr–Mn": 2.68}, "neighbours": {"Cr1": "4 Fe at 2.53 Å, 5 Al (4 at 2.62 and 1 at 2.81 Å) and 4 Cr at 2.96 Å", "Cr2": "4 Al at 2.65 Å, 4 Mn at 2.68 Å and 4 Cr at 2.96 Å", "Mn": "4 Cr at 2.68 Å, 4 Al at 2.68 Å, 4 Mn at 2.96 Å and 1 Fe at 3.07 Å", "Fe": "5 Al (4 at 2.52 and 1 at 2.99 Å), 4 Cr at 2.53 Å, 4 Fe at 2.96 Å and 1 Mn at 3.07 Å", "Al1": "4 Fe at 2.52 Å, 4 Mn at 2.68 Å, 1 Cr at 2.81 Å and 4 Al at 2.96 Å", "Al2": "8 Cr (4 at 2.62 and 4 at 2.65 Å), 4 Al at 2.96 Å and 1 Fe at 2.99 Å"}, "lowest_mixture_of_other_formulas": [{"formula": "Cr4Al", "space_group": "I4/m", "share_of_atoms": 0.417, "formation_energy_eV_per_atom": -0.113, "structure_is_from": "Alexandria"}, {"formula": "MnAl", "space_group": "P4/mmm", "share_of_atoms": 0.333, "formation_energy_eV_per_atom": -0.324, "structure_is_from": "the Materials Project"}, {"formula": "Fe2Al", "space_group": "P-3m1", "share_of_atoms": 0.25, "formation_energy_eV_per_atom": -0.227, "structure_is_from": "Alexandria"}], "energy_above_that_mixture_meV_per_atom": 133}, "structure": {"cell": {"a": 2.963, "c": 9.344}, "sites": [["Cr", "1a", 0, 0, 0], ["Cr", "1a", 0, 0, 0.3427], ["Mn", "1b", 0.5, 0.5, 0.5209], ["Fe", "1b", 0.5, 0.5, 0.8491], ["Al", "1a", 0, 0, 0.6993], ["Al", "1b", 0.5, 0.5, 0.1687]], "relaxed_in": "r²SCAN", "before_relaxation": {"source": "a calculated one, made by putting other elements into a structure from the Materials Project or the Crystallography Open Database and relaxing it with the learned potential PET-OMat", "space_group": "P4mm", "cell": {"a": 2.834, "c": 8.905}, "sites": [["Cr", "1a", 0, 0, 0], ["Cr", "1a", 0, 0, 0.367], ["Mn", "1b", 0.5, 0.5, 0.5031], ["Fe", "1b", 0.5, 0.5, 0.852], ["Al", "1a", 0, 0, 0.6804], ["Al", "1b", 0.5, 0.5, 0.1843]]}}, "notes_on_the_results": {"notes": ["The formation energy is relative to antiferromagnetic bcc Cr, antiferromagnetic δ-Mn (lower in r²SCAN than its usual form), ferromagnetic bcc Fe and fcc Al.", "In its magnetic order, a distortion strains the crystal by up to 0.9%, which is averaged out in the structure that is given."]}, "run_times": {"relaxation_and_ground_state": ["The learned potential PET-OMat, first guess at the structure, which DFT may not use (6 atoms): 11 s on 4 vCPUs (AMD EPYC).", "r²SCAN single point, 10 runs (6 atoms, spin-polarised): from 19 s (484 k-points, light settings) to 8.6 min (588 k-points, light settings) on 4 vCPUs, summing to 25 min.", "r²SCAN single point, 6 runs (12 atoms, spin-polarised, light settings): from 87 s (294 k-points) to 3.7 min (288 k-points) on 16 vCPUs, summing to 14 min.", "r²SCAN relaxation, 2 runs (6 atoms, spin-polarised): 12 s (486 k-points, 3 steps) and 70 s (588 k-points, 11 steps) on 4 vCPUs.", "r²SCAN relaxation, 3 runs (12 atoms, spin-polarised): from 5 s (256 k-points, 7 steps) to 7 s (243 k-points, 8 steps) on one H100 GPU, summing to 18 s.", "r²SCAN relaxation, 7 runs (12 atoms, spin-polarised): from 18 s (243 k-points, 8 steps) to 1.7 min (256 k-points, 9 steps) on 16 vCPUs, summing to 4.4 min.", "r²SCAN single point, 38 runs (spin-polarised): from 9 s (6 atoms, 588 k-points, light settings) to 2.7 min (12 atoms, 576 k-points) on 4 vCPUs, summing to 18 min.", "r²SCAN single point, 5 runs (12 atoms, spin-polarised, light settings): from 7 s (256 k-points) to 18 s (294 k-points) on 16 vCPUs, summing to 66 s.", "r²SCAN single point, with its SCF unconverged, 2 runs (12 atoms, spin-polarised, light settings): 11 min (294 k-points) and 22 min (288 k-points) on 4 vCPUs (Intel Xeon).", "r²SCAN single point with band energies (12 atoms, 576 k-points, bands at 229 k-points, spin-polarised): 37 s on 16 vCPUs (Intel Xeon).", "Together these used 10 vCPU-hours and 18 s of an H100."]}}